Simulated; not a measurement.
{"material": "Cmcm BaCu₄S₃(010) on I4/mmm Sr₂TiO₄(001)", "family": "junctions of semiconductors and insulators", "design": {"substrate": "Sr2TiO4", "film": "BaCu4S3", "fit": 1}, "method": "One abrupt interface between two stoichiometric slabs in vacuum, at 0 K, with the film strained to the substrate. Indices are on the axes of each space group's standard setting. Each crystal was relaxed beforehand in r²SCAN+rVV10 in VASP. The learned potential PET-MAD ranked its faces and endings, and with D3 chose the arrangement, and but for magnetic metals and some other magnets set the film's thinning and inner displacements and each slab's far face, which DFT holds as they are. r²SCAN+rVV10 in our DFT code (PAW, 480 eV, dipole correction) relaxed up to 6 Å on each side of the interface, and the same atoms of each slab alone, for up to three pairs of endings. The values are those of the pair with the highest work of separation less the cost of its two cuts, which is the potential's less what the bare slabs gain in DFT. Band edges are those of the unstrained bulk crystals in HSE06, plus any spin–orbit shift from r²SCAN in VASP, lined up by the atoms' potentials in each slab's middle, and followed to the interface along any field there.", "check_against_measurements": {"summary": "The valence offsets were compared with published measurements on 103 pairs, whatever face was measured, and the conduction offsets on 40, many of them derived from measured gaps. They were 0.91 and 0.93 eV off (root mean square). Half of the valence offsets were within 0.38 eV, but 19 missed by over 1 eV, and the worst by 3.9 eV. Sorted afterwards, those with a face that is said to be made neutral by a partly filled plane, or with a warning of a field, did no better than predicting no change, and those with a gap of over 6 eV were about 1.2 eV off. The work and the dipole are unchecked. About a fifth of the library was added after this comparison: most of its magnets, ordered alloys and semimetals, every crystal of over 24 atoms, and those with Pr, Nd or a noble gas.", "properties": {"valence offset": {"bar": "missed, with a mean error in a change of 0.92 eV, against a bar of 0.35 and 1.76 for predicting no change", "least_change_taken_as_resolved": "0.95 eV"}, "conduction offset": {"bar": "missed, with a mean error in a change of 0.70 eV, against a bar of 0.35 and 1.42 for predicting no change", "least_change_taken_as_resolved": "0.95 eV"}}}, "known_limit": "Our DFT code often warns that a k-mesh, which is shifted off Γ, lacks the crystal's symmetry. For 107 bulk crystals with that warning, the HSE06 gaps were within 0.1 eV of VASP's. Its effect on the slabs is untested.", "warnings": ["Nothing tests how far the two crystals would react in time, or whether this interface could be grown. Other faces, endings or oxygen contents can give very different values."], "caution": "Some of these results are doubtful; see the notes after them.", "substrate": {"formula": "Sr2TiO4", "space_group": "I4/mmm", "lattice_lengths_A": [3.881, 3.881, 12.579], "face": "(001)", "cells_in_the_ending": 1, "outer_planes_before_relaxing": "SrO, TiO₂ at 2.0 Å", "on_the_relaxed_bare_face": "each element's outermost atom lies at a depth of 0.0 Å for O, 0.2 Å for Sr and 1.9 Å for Ti", "hse06_gap_eV": 3.53, "r2scan_rvv10_gap_without_spin_orbit_coupling_eV": 2.43, "spin_orbit_coupling_included": true, "bare_ionisation_energy_eV": 4.86, "bare_electron_affinity_eV": 1.32}, "film": {"formula": "BaCu4S3", "space_group": "Cmcm", "lattice_lengths_A": [3.927, 14.27, 10.082], "face": "(010)", "cells_in_the_ending": 1, "outer_planes_before_relaxing": "Ba, S₂ at 1.5 Å, Cu₂ at 2.3 Å, S at 2.8 Å (the cut goes through a plane of Ba₂, and leaves it partly filled, with Ba)", "on_the_relaxed_bare_face": "each element's outermost atom lies at a depth of 0.0 Å for Ba, 0.5 Å for S and 1.4 Å for Cu", "note": "The lattice lengths are the unstrained crystal's, and the bare levels the strained film's.", "hse06_gap_eV": 0.87, "r2scan_rvv10_gap_without_spin_orbit_coupling_eV": 0.17, "spin_orbit_coupling_included": true, "bare_ionisation_energy_eV": 3.06, "bare_electron_affinity_eV": 2.2}, "fit": "2 cells of BaCu₄S₃(010) on 5 of Sr₂TiO₄(001), with [100] along [010], in 75.3 Å² and 233 atoms; the film is strained by −1.2% and −3.8% in the plane and +3.9% along its normal", "values": {"valence_offset_eV": 2.02, "conduction_offset_eV": -0.65, "work_of_separation_J_per_m2": 0.75, "shortest_distance_across_A": 2.5, "interface_dipole_eV": 0.22, "alignment": "straddling (type I), with the lower conduction edge in BaCu₄S₃ and the higher valence edge in BaCu₄S₃"}, "standard_errors": {}, "definitions": {"valence_offset_eV": "The film's valence edge less the substrate's.", "conduction_offset_eV": "The film's conduction edge less the substrate's.", "work_of_separation_J_per_m2": "The energy to part the interface into two relaxed slabs, with the film still strained.", "shortest_distance_across_A": "The shortest distance between an atom of the substrate and one of the film.", "interface_dipole_eV": "How far joining raises the film's levels against the substrate's, from where a common vacuum level puts them."}, "search": ["the learned potential PET-MAD, with D3's dispersion, relaxed 32 placings, and has a work of separation of 0.80 J/m² for this one", "Sr₂TiO₄ ends, before relaxing and in one cell of its face, in SrO, TiO₂ at 2.0 Å", "BaCu₄S₃ ends, before relaxing and in one cell of its face, in Ba, S₂ at 1.5 Å, Cu₂ at 2.3 Å, S at 2.8 Å (the cut goes through a plane of Ba₂, and leaves it partly filled, with Ba)"], "other_endings": [], "bonding": "shortest distance across 2.50 Å (Ba–O, the film's atom first); contacts within 1.17 times their covalent radii and 0.7 Å of both atoms' shortest: Ba–O 2.7 per nm² at 2.50 Å, S–Sr 5.3 per nm² at 3.16–3.34 Å", "structure": {"cell_A": [[3.881, 0.0, 0.0], [0.0, 19.407, 0.0], [0.0, 0.0, 60.48]], "symbols": "O Sr Ti O O Sr O O Sr Ti O O Sr O O Sr Ti O O Sr O O Sr Ti O O Sr O O Sr Ti O O Sr O O Sr Ti O O Sr O O Sr Ti O O Sr O O Sr Ti O O Sr O O Sr Ti O O Sr O O Sr Ti O O Sr O O Sr Ti O O Sr O O Sr Ti O O Sr O O Sr Ti O O Sr O O Sr Ti O O Sr O O Sr Ti O O Sr O Ba S S Cu Cu S Cu Cu Cu Cu S Cu Cu S S Ba Ba S S Cu Cu S Cu Cu Cu Cu S Cu Cu S S Ba Ba S S Cu Cu S Cu Cu Cu Cu S Cu Cu S S Ba Ba S S Cu Cu S Cu Cu Cu Cu S Cu Cu S S Ba Ba S S Cu Cu S Cu Cu Cu Cu S Cu Cu S S Ba Ba S S Cu Cu S Cu Cu Cu Cu S Cu Cu S S Ba Ba S S Cu Cu S Cu Cu Cu Cu S Cu Cu S S Ba Ba S S Cu Cu S Cu Cu Cu Cu S Cu Cu S S Ba", "substrate_atoms": 105, "positions_from_the_learned_potential_A": [[3.87, 19.41, 6.68], [1.95, 1.95, 6.85], [0.0, 0.0, 8.62], [1.94, 0.0, 8.63], [3.88, 1.94, 8.63], [1.94, 1.94, 10.48], [3.88, 0.0, 10.63], [1.94, 1.94, 12.95], [0.0, 0.0, 13.1], [1.94, 1.94, 14.93], [0.0, 1.94, 14.93], [1.94, 0.0, 14.93], [0.0, 0.0, 16.77], [1.94, 1.94, 16.92], [0.0, 19.36, 19.28], [1.95, 1.96, 19.37], [0.01, 0.01, 21.24], [1.94, 0.0, 21.29], [0.0, 1.95, 21.18], [1.95, 2.1, 22.92], [0.0, 3.9, 23.1], [3.87, 3.88, 6.68], [1.95, 5.83, 6.85], [0.0, 3.89, 8.62], [1.94, 3.88, 8.63], [3.88, 5.82, 8.63], [1.94, 5.82, 10.48], [3.88, 3.88, 10.63], [1.94, 5.82, 12.95], [0.0, 3.88, 13.1], [1.94, 5.82, 14.93], [0.0, 5.82, 14.93], [1.94, 3.88, 14.93], [0.0, 3.88, 16.77], [1.94, 5.82, 16.92], [0.0, 3.86, 19.19], [1.95, 5.82, 19.36], [0.01, 3.92, 21.19], [1.94, 3.9, 21.17], [0.0, 5.82, 21.16], [1.94, 5.83, 23.15], [0.01, 7.72, 23.1], [3.87, 7.76, 6.68], [1.95, 9.71, 6.85], [0.0, 7.77, 8.62], [1.94, 7.76, 8.63], [3.88, 9.7, 8.63], [1.94, 9.71, 10.48], [3.88, 7.76, 10.63], [1.94, 9.7, 12.95], [0.0, 7.76, 13.1], [1.94, 9.7, 14.93], [0.0, 9.7, 14.93], [1.94, 7.76, 14.93], [0.0, 7.76, 16.77], [1.94, 9.7, 16.92], [0.01, 7.77, 19.19], [1.94, 9.69, 19.38], [0.0, 7.73, 21.19], [1.95, 7.74, 21.17], [0.0, 9.69, 21.19], [1.95, 9.54, 22.93], [0.01, 11.49, 23.28], [3.87, 11.64, 6.68], [1.95, 13.59, 6.85], [0.0, 11.65, 8.62], [1.94, 11.65, 8.63], [3.88, 13.59, 8.63], [1.94, 13.59, 10.48], [3.88, 11.64, 10.63], [1.94, 13.58, 12.95], [0.0, 11.64, 13.1], [1.94, 13.58, 14.93], [0.0, 13.58, 14.93], [1.94, 11.64, 14.93], [0.0, 11.64, 16.77], [1.94, 13.58, 16.92], [0.01, 11.68, 19.28], [1.94, 13.63, 19.44], [0.0, 11.64, 21.24], [1.95, 11.63, 21.29], [0.0, 13.56, 21.35], [1.94, 13.59, 23.17], [0.0, 15.52, 23.24], [3.87, 15.52, 6.68], [1.95, 17.47, 6.85], [0.0, 15.53, 8.62], [1.94, 15.53, 8.63], [3.88, 17.47, 8.63], [1.94, 17.47, 10.48], [3.88, 15.53, 10.63], [1.94, 17.47, 12.95], [0.0, 15.53, 13.1], [1.94, 17.47, 14.93], [0.0, 17.47, 14.93], [1.94, 15.53, 14.93], [0.0, 15.53, 16.77], [1.94, 17.47, 16.92], [0.0, 15.52, 19.29], [1.95, 17.42, 19.44], [0.01, 15.53, 21.35], [1.94, 15.52, 21.29], [0.0, 17.48, 21.35], [1.95, 17.47, 23.16], [0.0, 0.15, 23.28], [1.95, 5.84, 53.8], [0.01, 3.65, 53.17], [0.01, 8.02, 53.17], [1.95, 12.61, 52.3], [1.95, 8.76, 52.3], [1.95, 10.68, 51.21], [0.01, 7.06, 51.1], [0.01, 4.61, 51.09], [0.0, 9.47, 50.66], [0.01, 11.9, 50.67], [1.95, 5.83, 50.25], [1.95, 3.62, 49.51], [1.94, 8.05, 49.5], [0.01, 12.57, 48.54], [0.0, 8.8, 48.54], [0.01, 5.83, 47.21], [1.95, 10.69, 46.92], [1.95, 3.95, 45.6], [1.95, 7.72, 45.6], [0.01, 12.92, 44.73], [0.01, 8.45, 44.73], [0.01, 10.69, 44.2], [1.95, 7.03, 43.44], [1.94, 4.64, 43.44], [1.95, 9.49, 43.28], [1.95, 11.88, 43.28], [0.01, 5.84, 42.53], [0.01, 3.61, 42.0], [0.0, 8.06, 41.99], [1.95, 12.57, 41.13], [1.95, 8.8, 41.13], [1.95, 5.83, 39.8], [0.01, 10.69, 39.51], [0.01, 3.95, 38.19], [0.01, 7.72, 38.19], [1.95, 12.92, 37.32], [1.95, 8.45, 37.31], [1.95, 10.69, 36.78], [0.01, 7.03, 36.03], [0.0, 4.64, 36.03], [0.0, 9.49, 35.87], [0.01, 11.88, 35.87], [1.95, 5.84, 35.12], [1.95, 3.61, 34.59], [1.94, 8.06, 34.58], [0.01, 12.57, 33.72], [0.0, 8.8, 33.71], [0.01, 5.83, 32.39], [1.95, 10.69, 32.1], [1.95, 3.95, 30.78], [1.95, 7.72, 30.78], [0.01, 12.86, 29.87], [0.0, 8.46, 29.78], [0.01, 10.67, 29.06], [1.94, 7.03, 28.65], [1.95, 4.63, 28.64], [1.94, 9.41, 28.14], [1.94, 11.87, 28.29], [0.0, 5.83, 28.03], [0.01, 3.92, 26.9], [0.0, 7.74, 26.9], [1.95, 13.03, 26.27], [1.95, 8.5, 26.03], [0.0, 10.83, 25.7], [1.95, 15.54, 53.8], [0.01, 13.35, 53.17], [0.01, 17.72, 53.17], [1.95, 2.91, 52.3], [1.95, 18.46, 52.3], [1.95, 0.98, 51.21], [0.01, 16.76, 51.1], [0.01, 14.31, 51.09], [0.0, 19.17, 50.66], [0.01, 2.2, 50.67], [1.95, 15.54, 50.25], [1.95, 13.32, 49.51], [1.94, 17.75, 49.5], [0.01, 2.87, 48.54], [0.0, 18.51, 48.54], [0.01, 15.54, 47.21], [1.95, 0.98, 46.92], [1.95, 13.66, 45.6], [1.95, 17.42, 45.6], [0.01, 3.22, 44.73], [0.01, 18.15, 44.73], [0.01, 0.98, 44.2], [1.95, 16.73, 43.44], [1.94, 14.34, 43.44], [1.95, 19.19, 43.28], [1.95, 2.18, 43.28], [0.01, 15.54, 42.53], [0.01, 13.31, 42.0], [0.0, 17.77, 41.99], [1.95, 2.87, 41.13], [1.95, 18.51, 41.13], [1.95, 15.54, 39.8], [0.01, 0.98, 39.51], [0.01, 13.66, 38.19], [0.01, 17.42, 38.19], [1.95, 3.22, 37.32], [1.95, 18.15, 37.31], [1.95, 0.98, 36.78], [0.01, 16.73, 36.03], [0.0, 14.34, 36.03], [0.0, 19.19, 35.87], [0.01, 2.18, 35.87], [1.95, 15.54, 35.12], [1.95, 13.31, 34.59], [1.94, 17.77, 34.58], [0.01, 2.87, 33.72], [0.0, 18.51, 33.71], [0.01, 15.54, 32.39], [1.95, 0.98, 32.1], [1.95, 13.66, 30.78], [1.95, 17.42, 30.78], [0.0, 3.21, 29.78], [0.0, 18.21, 29.86], [0.01, 0.99, 29.06], [1.95, 16.77, 28.65], [1.95, 14.28, 28.64], [1.94, 19.19, 28.29], [1.95, 2.24, 28.14], [0.01, 15.53, 28.37], [0.01, 13.82, 27.0], [0.01, 17.27, 27.02], [1.95, 3.16, 26.04], [1.95, 18.04, 26.26], [0.01, 0.84, 25.69]], "relaxed_positions_A": [[3.87, 19.41, 6.68], [1.95, 1.95, 6.85], [0.0, 0.0, 8.62], [1.94, 0.0, 8.63], [3.88, 1.94, 8.63], [1.94, 1.94, 10.48], [3.88, 0.0, 10.63], [1.94, 1.94, 12.95], [0.0, 0.0, 13.1], [1.94, 1.94, 14.93], [0.0, 1.94, 14.93], [1.94, 0.0, 14.93], [0.0, 0.0, 16.77], [1.94, 1.94, 16.92], [0.0, 19.37, 19.27], [1.94, 1.96, 19.37], [0.0, 0.01, 21.22], [1.94, 0.01, 21.28], [0.0, 1.95, 21.18], [1.94, 2.1, 22.91], [0.0, 3.9, 23.09], [3.87, 3.88, 6.68], [1.95, 5.83, 6.85], [0.0, 3.89, 8.62], [1.94, 3.88, 8.63], [3.88, 5.82, 8.63], [1.94, 5.82, 10.48], [3.88, 3.88, 10.63], [1.94, 5.82, 12.95], [0.0, 3.88, 13.1], [1.94, 5.82, 14.93], [0.0, 5.82, 14.93], [1.94, 3.88, 14.93], [0.0, 3.88, 16.77], [1.94, 5.82, 16.92], [0.0, 3.86, 19.18], [1.94, 5.82, 19.35], [0.0, 3.92, 21.18], [1.94, 3.9, 21.16], [0.0, 5.82, 21.15], [1.94, 5.82, 23.15], [0.0, 7.73, 23.09], [3.87, 7.76, 6.68], [1.95, 9.71, 6.85], [0.0, 7.77, 8.62], [1.94, 7.76, 8.63], [3.88, 9.7, 8.63], [1.94, 9.71, 10.48], [3.88, 7.76, 10.63], [1.94, 9.7, 12.95], [0.0, 7.76, 13.1], [1.94, 9.7, 14.93], [0.0, 9.7, 14.93], [1.94, 7.76, 14.93], [0.0, 7.76, 16.77], [1.94, 9.7, 16.92], [0.0, 7.78, 19.18], [1.94, 9.69, 19.37], [0.0, 7.73, 21.18], [1.94, 7.74, 21.16], [0.0, 9.69, 21.18], [1.94, 9.55, 22.92], [0.0, 11.5, 23.27], [3.87, 11.64, 6.68], [1.95, 13.59, 6.85], [0.0, 11.65, 8.62], [1.94, 11.65, 8.63], [3.88, 13.59, 8.63], [1.94, 13.59, 10.48], [3.88, 11.64, 10.63], [1.94, 13.58, 12.95], [0.0, 11.64, 13.1], [1.94, 13.58, 14.93], [0.0, 13.58, 14.93], [1.94, 11.64, 14.93], [0.0, 11.64, 16.77], [1.94, 13.58, 16.92], [0.0, 11.67, 19.27], [1.94, 13.63, 19.42], [0.0, 11.64, 21.22], [1.94, 11.63, 21.28], [0.0, 13.56, 21.32], [1.94, 13.6, 23.15], [0.0, 15.52, 23.21], [3.87, 15.52, 6.68], [1.95, 17.47, 6.85], [0.0, 15.53, 8.62], [1.94, 15.53, 8.63], [3.88, 17.47, 8.63], [1.94, 17.47, 10.48], [3.88, 15.53, 10.63], [1.94, 17.47, 12.95], [0.0, 15.53, 13.1], [1.94, 17.47, 14.93], [0.0, 17.47, 14.93], [1.94, 15.53, 14.93], [0.0, 15.53, 16.77], [1.94, 17.47, 16.92], [0.0, 15.52, 19.27], [1.94, 17.42, 19.42], [0.0, 15.53, 21.33], [1.94, 15.52, 21.27], [0.0, 17.48, 21.32], [1.95, 17.46, 23.15], [0.0, 0.14, 23.27], [1.95, 5.83, 53.83], [0.01, 3.65, 53.2], [0.01, 8.02, 53.2], [1.94, 12.61, 52.33], [1.95, 8.75, 52.33], [1.95, 10.68, 51.24], [0.01, 7.06, 51.13], [0.01, 4.61, 51.12], [0.0, 9.47, 50.69], [0.01, 11.9, 50.7], [1.95, 5.83, 50.29], [1.95, 3.62, 49.54], [1.94, 8.04, 49.53], [0.01, 12.57, 48.57], [0.0, 8.8, 48.57], [0.0, 5.83, 47.24], [1.95, 10.69, 46.95], [1.95, 3.95, 45.63], [1.94, 7.72, 45.63], [0.0, 12.92, 44.76], [0.01, 8.45, 44.76], [0.0, 10.68, 44.23], [1.95, 7.03, 43.47], [1.94, 4.64, 43.47], [1.94, 9.49, 43.31], [1.95, 11.88, 43.31], [0.0, 5.83, 42.56], [0.01, 3.6, 42.03], [0.0, 8.06, 42.02], [1.95, 12.57, 41.16], [1.94, 8.8, 41.16], [1.94, 5.83, 39.83], [0.01, 10.69, 39.54], [0.0, 3.95, 38.22], [0.0, 7.72, 38.22], [1.94, 12.92, 37.35], [1.95, 8.45, 37.35], [1.94, 10.68, 36.81], [0.01, 7.03, 36.06], [0.0, 4.64, 36.06], [0.0, 9.49, 35.9], [0.01, 11.88, 35.9], [1.94, 5.83, 35.15], [1.95, 3.6, 34.62], [1.94, 8.06, 34.61], [0.01, 12.57, 33.75], [0.0, 8.8, 33.74], [0.0, 5.83, 32.42], [1.95, 10.69, 32.13], [1.95, 3.95, 30.81], [1.94, 7.72, 30.81], [0.0, 12.86, 29.9], [0.0, 8.46, 29.83], [0.0, 10.67, 29.06], [1.94, 7.04, 28.67], [1.95, 4.62, 28.66], [1.94, 9.42, 28.19], [1.94, 11.88, 28.33], [0.0, 5.83, 28.07], [0.01, 3.93, 26.92], [0.0, 7.73, 26.92], [1.95, 13.05, 26.27], [1.94, 8.5, 26.07], [0.0, 10.84, 25.69], [1.95, 15.54, 53.83], [0.01, 13.35, 53.2], [0.01, 17.72, 53.2], [1.94, 2.91, 52.33], [1.95, 18.46, 52.33], [1.95, 0.98, 51.24], [0.01, 16.76, 51.13], [0.01, 14.31, 51.12], [0.0, 19.17, 50.69], [0.01, 2.19, 50.7], [1.95, 15.54, 50.29], [1.95, 13.32, 49.54], [1.94, 17.75, 49.53], [0.01, 2.86, 48.57], [0.0, 18.51, 48.57], [0.0, 15.54, 47.24], [1.95, 0.98, 46.95], [1.95, 13.65, 45.63], [1.94, 17.42, 45.63], [0.0, 3.22, 44.76], [0.01, 18.15, 44.76], [0.0, 0.98, 44.23], [1.95, 16.73, 43.47], [1.94, 14.34, 43.47], [1.94, 19.19, 43.31], [1.95, 2.17, 43.31], [0.0, 15.54, 42.56], [0.01, 13.31, 42.03], [0.0, 17.77, 42.02], [1.95, 2.86, 41.16], [1.94, 18.51, 41.16], [1.94, 15.54, 39.83], [0.01, 0.98, 39.54], [0.0, 13.65, 38.22], [0.0, 17.42, 38.22], [1.94, 3.22, 37.35], [1.95, 18.15, 37.35], [1.94, 0.98, 36.81], [0.01, 16.73, 36.06], [0.0, 14.34, 36.06], [0.0, 19.19, 35.9], [0.01, 2.17, 35.9], [1.94, 15.54, 35.15], [1.95, 13.31, 34.62], [1.94, 17.77, 34.61], [0.01, 2.86, 33.75], [0.0, 18.51, 33.74], [0.0, 15.54, 32.42], [1.95, 0.98, 32.13], [1.95, 13.65, 30.81], [1.94, 17.42, 30.81], [0.01, 3.2, 29.83], [0.0, 18.21, 29.89], [0.0, 0.99, 29.06], [1.95, 16.78, 28.68], [1.95, 14.28, 28.67], [1.94, 19.18, 28.32], [1.95, 2.23, 28.19], [0.0, 15.53, 28.38], [0.0, 13.84, 26.99], [0.01, 17.24, 27.0], [1.95, 3.16, 26.07], [1.95, 18.02, 26.26], [0.01, 0.82, 25.68]], "largest_force_eV_per_A": 0.035}, "notes_on_the_results": {"warnings": ["BaCu₄S₃'s bare levels, and so the dipole, are those of its partly filled plane, and may be far from a real surface's. So may the line-up, where the crystals hardly bond.", "The calculated cell of BaCu₄S₃ differs in shape from its measured one by over 5%, so the fit and the strains may not be the real crystal's."]}, "run_times": ["structure search with the learned potential PET-MAD and D3 (233 atoms): 311 s on 16 vCPUs (AMD EPYC).", "r²SCAN+rVV10 potentials and edges of a bulk crystal in our DFT code, 2 runs (7 to 16 atoms): 4 to 7 s each on 16 vCPUs (AMD EPYC).", "HSE06 band edges of a bulk crystal in our DFT code, 2 runs (7 to 16 atoms): 5 to 11 s each on 16 vCPUs (AMD EPYC).", "r²SCAN+rVV10 relaxation of a slab in our DFT code, 3 runs (105 to 233 atoms): 76 to 885 s each on 16 vCPUs (AMD EPYC, Intel Xeon).", "r²SCAN+rVV10 single point of a slab in our DFT code (233 atoms): 605 s on 60 vCPUs (Intel Xeon).", "r²SCAN+rVV10 single point of a slab in our DFT code, 2 runs (105 to 128 atoms): 55 to 170 s each on 16 vCPUs (AMD EPYC, Intel Xeon)."]}